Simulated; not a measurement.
{"formula": "CuGeF6", "space_group": "P2_1/c", "property": "refractive index and optical absorption", "method": {"name": "r²SCAN by independent particles, moved to HSE06's gap, without excitons, local fields, phonons or spin–orbit coupling", "program": "dft", "known_error": "We have no test on magnets, and in our tests on 54 other crystals with direct gaps over 1.2 eV, it missed the refractive index measured below the gap by 3% on average."}, "notes": ["The onsets share the error of HSE06's gap. In our tests on 44 magnetic insulators of 3d metals, HSE06 missed the measured gap, mostly an edge of absorption, by 0.7 eV on average, and was usually too wide.", "The remaining notes are on the crystal's structure and ground state.", "r²SCAN can choose the wrong magnetic order, or give one to a crystal that really has none."], "caution": "Some of these results are doubtful; see the notes after them.", "structure": {"cell": {"a": 4.851, "b": 8.288, "c": 9.094, "beta": 95.29}, "sites": [["Cu", "4e", 0.2482, 0.0751, 0.2503], ["Ge", "4e", 0.2504, 0.7498, 0.4996], ["F", "4e", 0.0712, 0.2402, 0.1227], ["F", "4e", 0.1025, 0.6038, 0.1085], ["F", "4e", 0.1161, 0.5922, 0.6148], ["F", "4e", 0.3835, 0.592, 0.8841], ["F", "4e", 0.3973, 0.6037, 0.3902], ["F", "4e", 0.4286, 0.2402, 0.3787]], "relaxed_in": "r²SCAN", "starting_structure": "a calculated one from the Alexandria database"}, "values": {"refractive_index_at_long_wavelengths": 1.47, "electronic_permittivity": 2.17, "refractive_index_at_589_nm": 1.48, "refractive_index_at_589_nm_by_polarisation": {"at 15° from a": 1.46, "along b": 1.5, "at 20° from c": 1.5}, "birefringence_at_long_wavelengths": 0.035, "birefringence_at_589_nm": 0.038, "abbe_number": 75, "onset_of_direct_absorption_at_1_per_μm_eV": 4.71, "onset_above_band_gap_eV": 0.1, "onset_of_direct_absorption_at_10_per_μm_eV": 4.79, "direct_absorption_at_589_nm_per_μm": 0, "efficiency_of_an_ideal_solar_cell_0.5_μm_thick_by_direct_absorption_percent": 0.0}, "ground_state": {"method": "r²SCAN", "program": "dft", "energy_above_hull_meV_per_atom": 11, "magnetic_order": "ferromagnetic", "kind_of_order_is_decided_in_this_method": false}, "notes_on_the_results": {"notes": ["Every transition is moved up by 3.45 eV, which makes the least direct gap 4.61 eV, as in HSE06. That is also its band gap. The calculated cell is nearly 2 copies of a smaller one, whose bands it folds together, so the least direct gap here may be an indirect gap of that smaller cell.", "The transition across r²SCAN's least direct gap, at Γ in this cell's folded zone, is forbidden or nearly so: its Kane energy 2|p|²/m is under 0.01 eV. No transition at that point up to 3.0 eV higher has a mean Kane energy of 1 eV.", "The polarisations' onsets lie close together: their spread, from where one reaches 1 per μm to where all do, is 0.06 eV.", "Up to 12 eV, the mean ε₂, smoothed by 0.1 eV, has 5 peaks, of which the lowest in energy and the most prominent are 0.45 at 4.8 eV, 0.68 at 8.0 eV, 0.85 at 9.6 eV and 1.0 at 11.1 eV.", "The shift exceeds the gap that it corrects, so the strength of the absorption near the edge is uncertain. Where that absorption is strong, the index is uncertain too, even at long wavelengths. In a magnet one shift for all transitions is crude, and those within an ion's own shell, which colour many such crystals, are missing.", "The remaining notes are on the crystal's structure and ground state.", "The crystal's structure is within 0.1 Å of space group C2/c.", "The crystal's relaxation began in space group P-31c with 16 atoms in the primitive cell, and didn't keep that symmetry.", "The crystal lies 11 meV per atom above another structure of this formula, one built by analogy with a form of CuSnF₆, in space group P-1.", "The magnetic order is undecided, since the lowest states are too close to rank with confidence.", "The gap depends on the order: in r²SCAN and on the same k-points, another state, with opposed spins and no net moment, has a gap that is 0.11 eV wider.", "Without a U, the gap in r²SCAN of a compound with moments on an open d shell can be several times too narrow."]}, "run_times": {"this_property": ["HSE06 single point with band energies (32 atoms, 24 k-points, bands at 4 k-points, spin-polarised): 82 s on 16 vCPUs (AMD EPYC).", "r²SCAN single point with independent-particle optics (32 atoms, 108 k-points, 236 bands, k·p interpolation between the k-points, spin-polarised): 2.3 min on 16 vCPUs (Intel Xeon).", "r²SCAN single point with independent-particle optics (32 atoms, 108 k-points, 1 k-point for the optics, 40 empty bands, spin-polarised): 1.8 min on 16 vCPUs (Intel Xeon).", "Together these used 88 vCPU-minutes."]}}